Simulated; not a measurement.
{"formula": "CuNb2Te4", "space_group": "C2/m", "property": "orbital make-up of the electronic states", "method": {"name": "r²SCAN, with Löwdin's projections of the states", "program": "our DFT code", "known_error": "In our tests on 61 crystals, our DFT code and VASP agreed within 0.05 eV on a centre and 1 point on a share nine times in ten, but another choice of orbitals often changes a share by 10 to 60% of itself, and typically moves a centre by 0.1 eV, or by 0.3 for an early metal's d and 0.7 for a metal's p."}, "notes": ["Our DFT code projects the states on free atoms' orbitals, made orthogonal by Löwdin's method, and our own script averages over energy, so counts and shares are approximate.", "A shell's centre is the mean energy of the middle 80% of its filled states, over all its element's atoms, and its marks are the means around their 10% and 90% points. Its count includes its share of the bonds, so a formally empty shell has one too.", "Energies are from the Fermi level, and states are counted down to −12 eV, or −17 for Nb 4d, Te 5s and Te 5p. A shell may have gaps between its marks, so its centre is a mean and needn't be a level. Weight in a distant band can pull a mark far out, and the centre too.", "Densities of states are of both spins, and are converged to about 5%, except beside narrow peaks and in dips. Those at the Fermi level are averaged over about 0.1 eV, so beside a steep edge they take in its tail.", "The rest of the states lies in shells that aren't named, such as most elements' outer s, or in no orbital, as between the atoms. Most metals' empty p shells aren't projected on, so their neighbours' counts and shares take in part of that weight.", "These states are calculated without spin–orbit coupling, which would split Te 5p."], "structure": {"cell": {"a": 14.921, "b": 3.706, "c": 6.759, "beta": 116.43}, "sites": [["Cu", "2a", 0, 0, 0], ["Nb", "4i", 0.2553, 0, 0.1877], ["Te", "4i", 0.0988, 0, 0.7633], ["Te", "4i", 0.3582, 0, 0.6853]], "relaxed_in": "r²SCAN", "starting_structure": "a calculated one from the Alexandria database"}, "values": {"filled_shells": {"Cu 3d": {"electrons_per_atom": 9.8, "centre_eV": -2.65, "lower_mark_eV": -3.7, "upper_mark_eV": -1.5}, "Nb 4d": {"electrons_per_atom": 4.4, "centre_eV": -2.22, "lower_mark_eV": -6.5, "upper_mark_eV": -0.4}, "Te 5s": {"electrons_per_atom": 1.8, "centre_eV": -11.59, "lower_mark_eV": -12.5, "upper_mark_eV": -8.0}, "Te 5p": {"electrons_per_atom": 4.3, "centre_eV": -3.3, "lower_mark_eV": -5.4, "upper_mark_eV": -1.1}}, "states_at_the_fermi_level_per_eV_per_atom": 0.48, "mean_states_per_eV_per_atom_in_ranges_from_the_fermi_level": {"−1.5 to 0 eV": 0.69, "−0.3 to 0 eV": 0.64, "0 to 0.3 eV": 0.41, "0 to 1.5 eV": 0.34}, "shares_at_the_fermi_level_percent": {"Nb 4d": 55, "Te 5p": 35, "Cu 3d": 5, "Te 5s": 2, "the rest": 3}, "states_at_the_fermi_level_per_eV_per_atom_of_its_element": {"Cu 3d": 0.18, "Nb 4d": 0.94, "Te 5s": 0.017, "Te 5p": 0.29}}, "ground_state": {"method": "r²SCAN", "program": "our DFT code", "energy_above_hull_meV_per_atom": 77, "magnetic_order": "none"}, "notes_on_the_results": {"notes": ["Within 1.5 eV of the Fermi level the density of states, per eV and atom and averaged over about 0.1 eV, is highest (0.80) at −1.10 eV. Within 1.5 eV of the Fermi level it is lowest (0.19) at +0.75 eV.", "The remaining notes are on the crystal's structure and ground state.", "Another structure of this formula, one from the Materials Project in space group Pm, lies 43 meV per atom below the crystal."]}, "run_times": {"this_property": ["Our DFT code, r²SCAN single point with density of states (7 atoms, 600 k-points, 3,564-point k-mesh for the density of states): 96 s on 16 vCPUs (Intel Xeon)."]}}